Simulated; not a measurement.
{"formula": "KCaBr3", "space_group": "Pnma", "property": "lattice thermal conductivity", "of": {"temperature_K": 300}, "method": {"name": "the phonons' Boltzmann equation with three-phonon, four-phonon and isotope scattering, and wave-like tunnelling between branches, on forces from r²SCAN+rVV10", "program": "The DFT code, phono3py 4.13 and FourPhonon 1.3, with our own scripts for the force constants", "known_error": "In our test of r²SCAN near 300 K on 7 crystals with such strongly damped phonons, it was typically a factor of 1.4 from the measured value, and mostly too low."}, "notes": ["The crystal is taken as perfectly ordered, and any mixing of its elements on one kind of site, as in a solid solution, would usually lower the conductivity, and greatly if their masses differ widely.", "The conductivity is a mean over directions, for the perfect lattice as it is at 0 K, whether or not that survives to this temperature.", "The force constants were fitted to the forces in 70 randomly displaced supercells, with Born charges found by perturbation theory with r²SCAN.", "The strongest bonds set the cubic forces' share, which says little of a loosely held atom.", "The carriers' medians are weighted by the heat that each mode carries, and that of the free path needn't be the product of the other two. These medians follow whichever modes still carry the heat, so more scattering can raise them.", "Branches are counted from the lowest at each wavevector.", "The phonons' mesh has 315 wavevectors, and a listed mode's share of the heat is that of all its equivalent wavevectors together. The modes nearest Γ also stand for the longer waves that the mesh misses, so their shares, and those of the lowest frequencies, depend on the mesh. The four-phonon rates are sampled at random, so the lifetime and share of a mode that is scattered mostly that way can be far off.", "Tunnelling between branches is in the conductivity, and is left out of the shares of the heat and of the medians.", "An element's sites are numbered in the order in which the structure lists them.", "Wavevectors q are in the reciprocal axes of the conventional cell.", "The remaining notes are on the crystal's structure and ground state.", "The gap of a halide in r²SCAN+rVV10 is typically 25 to 35% too narrow, by our tests."], "caution": "Some of these results are doubtful; see the notes after them.", "values": {"conductivity_W_per_m_K": 0.66, "conductivity_by_axis_W_per_m_K": {"a": 0.7, "b": 0.71, "c": 0.55}, "isotopically_pure_conductivity_W_per_m_K": 0.66, "conductivity_in_100_nm_grains_W_per_m_K": 0.61, "conductivity_by_axis_within_one_100_nm_grain_W_per_m_K": {"a": 0.64, "b": 0.67, "c": 0.51}, "frequency_below_which_heat_is_carried_in_100_nm_grains_cm-1": {"50%": 50, "90%": 139}, "percent_of_heat_by_the_lowest_three_branches_in_100_nm_grains": 38, "lattice_thermal_diffusivity_mm2_per_s": 0.53, "isochoric_heat_capacity_MJ_per_m3_K": 1.24, "heat_carriers": {"median_free_path_nm": 2.5, "median_speed_km_per_s": 1.5, "median_lifetime_ps": 2.2, "percent_of_heat_capacity_that_carries_half_the_heat": 3.2}, "frequency_below_which_heat_is_carried_cm-1": {"50%": 38, "90%": 136}, "percent_of_heat_by_frequency_cm-1": {"0 to 20": 22, "20 to 40": 29, "40 to 60": 6, "60 to 80": 8, "80 to 100": 15, "100 to 120": 5, "120 to 140": 6, "140 to 160": 3, "160 to 180": 0, "180 to 200": 0, "over 200": 5}, "percent_of_heat_by_branch": {"1": 16, "2": 13, "3": 14, "4": 6, "5": 1, "6": 1, "7 to 60": 49}, "modes_that_carry_the_most_heat": [{"branch": 3, "at": "q = (1/7, 0, 0)", "equivalent_wavevectors": 2, "frequency_cm-1": 22, "speed_km_per_s": 3.5, "lifetime_ps": 17, "percent_of_heat": 3.9}, {"branch": 4, "at": "q = (1/7, 1/5, 0)", "equivalent_wavevectors": 4, "frequency_cm-1": 29, "speed_km_per_s": 3.2, "lifetime_ps": 7.3, "percent_of_heat": 2.4}, {"branch": 3, "at": "q = (1/7, 0, 1/9)", "equivalent_wavevectors": 4, "frequency_cm-1": 26, "speed_km_per_s": 3.0, "lifetime_ps": 7.5, "percent_of_heat": 2.1}, {"branch": 3, "at": "q = (0, 0, 1/9)", "equivalent_wavevectors": 2, "frequency_cm-1": 14, "speed_km_per_s": 2.6, "lifetime_ps": 19, "percent_of_heat": 2.0}, {"branch": 1, "at": "q = (1/7, 0, 1/9)", "equivalent_wavevectors": 4, "frequency_cm-1": 12, "speed_km_per_s": 1.6, "lifetime_ps": 24, "percent_of_heat": 1.8}, {"branch": 3, "at": "q = (0, 1/5, 1/9)", "equivalent_wavevectors": 4, "frequency_cm-1": 24, "speed_km_per_s": 2.9, "lifetime_ps": 6.6, "percent_of_heat": 1.7}, {"branch": 1, "at": "q = (1/7, 1/5, 1/9)", "equivalent_wavevectors": 8, "frequency_cm-1": 15, "speed_km_per_s": 1.5, "lifetime_ps": 14, "percent_of_heat": 1.7}, {"branch": 3, "at": "q = (0, 1/5, 0)", "equivalent_wavevectors": 2, "frequency_cm-1": 21, "speed_km_per_s": 3.2, "lifetime_ps": 8.3, "percent_of_heat": 1.6}], "heat_capacity_weighted_anharmonic_linewidth_percent_of_frequency": 6.9, "that_linewidth_without_four_phonon_scattering_percent": 4.5, "cubic_forces_at_classical_thermal_displacements_percent_of_harmonic": 28, "four_phonon_percent_of_heat_carrying_phonons_scattering": 25, "tunnelling_percent_of_conductivity": 35}, "structure": {"cell": {"a": 8.004, "b": 10.889, "c": 7.442}, "sites": [["K", "4c", 0.086, 0.25, 0.4676], ["Ca", "4a", 0, 0, 0], ["Br", "4c", 0.4703, 0.25, 0.6145], ["Br", "8d", 0.1927, 0.5562, 0.6842]], "relaxed_in": "r²SCAN+rVV10", "starting_structure": "a calculated one from the Materials Cloud three-dimensional crystals database, as copied in the data set Massive Atomic Diversity"}, "ground_state": {"method": "r²SCAN+rVV10", "program": "dft", "energy_above_hull_meV_per_atom": 9, "magnetic_order": "none"}, "notes_on_the_results": {"notes": ["The conductivity would be 24% higher without four-phonon scattering, and unchanged in the relaxation-time approximation.", "Our own correction for the longest sound waves, which phono3py's mesh samples poorly, gives 8% of the conductivity.", "The grains' walls are taken to scatter every phonon. The conductivity in grains includes 0.23 W/(m K) of tunnelling, which was calculated again with the walls' scattering added to the modes' widths. The values by axis within one grain include tunnelling.", "Tunnelling isn't calculated again for the mean values without four-phonon scattering and with one isotope of each element, but is held at 0.23 W/(m K).", "By the fitted force constants, the lowest optical mode at Γ is 27 cm⁻¹, with 80% of its kinetic energy on Br (76% on Br2) and 12% on K; and the lowest mode of the waves that double the cell, at q = (0, 1/2, 0), is 21 cm⁻¹, moving the atoms mostly along c, with 76% of its kinetic energy on Br (59% on Br2 and 17% on Br1), 13% on K and 11% on Ca. Under 40 cm⁻¹ the fit can be off by tens of cm⁻¹, and can hide a weak instability. A mode can be low because its atoms are heavy, so these shares needn't show which atom is held most loosely.", "At 300 K its phonons are strongly damped. Heat then also shifts their frequencies, which is left out, and can change the value by a third or more.", "A separate calculation of its harmonic spectrum, by frozen waves, found no imaginary mode at its own wavevectors.", "The remaining notes are on the crystal's structure and ground state.", "The crystal lies 9 meV per atom above another structure of this formula, one from the Materials Project in space group Cmcm."]}, "run_times": {"this_property": ["Drawing of randomly displaced supercells: 1 s on 4 vCPUs (AMD EPYC).", "r²SCAN+rVV10 single point, 74 runs: from 5 s (60 atoms, 2 k-points) to 37 s (100 atoms, 4 k-points) on 16 vCPUs (AMD EPYC), summing to 19 min.", "r²SCAN DFPT permittivity and Born charges with their ground state (20 atoms, 3×3×3 k-mesh, further k-points of its own for the field's response): 17 s on 16 vCPUs (AMD EPYC).", "phono3py and FourPhonon, phonon Boltzmann transport with three-phonon scattering and randomly sampled four-phonon processes, after a fit of force constants to given forces (20 atoms, 315 three-phonon q-points): 5.7 min on 16 vCPUs (AMD EPYC).", "Together these used 6.5 vCPU-hours."]}}